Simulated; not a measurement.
{"formula": "Cs3MnF5", "space_group": "I4/mcm", "property": "refractive index and optical absorption", "method": {"name": "r²SCAN+U by independent particles, moved to HSE06's gap, without excitons, local fields, phonons or spin–orbit coupling", "program": "dft", "known_error": "We have no test on magnets, and in our tests on 54 other crystals with direct gaps over 1.2 eV, it missed the refractive index measured below the gap by 3% on average."}, "notes": ["In a magnet one shift for all transitions is crude, and those within an ion's own shell, which colour many such crystals, are missing.", "The onsets share the error of HSE06's gap. We have no test on such salts of divalent manganese, and in our tests on ten ionic halides without moments, to which it gave 4 to 6 eV, HSE06 was 1.1 to 2.6 eV narrower than the measured band gap.", "The remaining notes are on the crystal's structure and ground state.", "In our tests on five chlorides and bromides, the gap in r²SCAN with a U was up to 1.5 eV too narrow. We have tested no fluoride, whose gap may be several eV too narrow.", "r²SCAN+U can choose the wrong magnetic order, or give one to a crystal that really has none."], "caution": "The crystal's structure or ground state is in some doubt; see the notes after the results.", "structure": {"cell": {"a": 7.955, "c": 12.97}, "sites": [["Cs", "4a", 0, 0, 0.25], ["Cs", "8h", 0.1751, 0.6751, 0], ["Mn", "4b", 0, 0.5, 0.25], ["F", "4c", 0, 0, 0], ["F", "16l", 0.1393, 0.6393, 0.343]], "relaxed_in": "r²SCAN+U (U = 1.7 eV on Mn)", "starting_structure": "a calculated one from the Alexandria database"}, "values": {"refractive_index_at_long_wavelengths": 1.52, "electronic_permittivity": 2.3, "refractive_index_at_589_nm": 1.53, "birefringence_at_long_wavelengths": 0.002, "birefringence_at_589_nm": 0.003, "abbe_number": 72, "onset_of_direct_absorption_at_1_per_μm_eV": 6.12, "onset_above_band_gap_eV": 0.78, "onset_of_direct_absorption_at_10_per_μm_eV": 8.83, "direct_absorption_at_589_nm_per_μm": 0, "efficiency_of_an_ideal_solar_cell_0.5_μm_thick_by_direct_absorption_percent": 0.0}, "ground_state": {"method": "r²SCAN+U", "program": "dft", "energy_above_hull_meV_per_atom": 63, "magnetic_order": "antiferromagnetic", "kind_of_order_is_decided_in_this_method": false}, "notes_on_the_results": {"notes": ["Every transition is moved up by 0.98 eV, which makes the least direct gap 5.37 eV, as in HSE06. The band gap in HSE06 is 5.34 eV, and without phonons nothing is absorbed between the two.", "The transition across r²SCAN+U's least direct gap, at Γ, is weak: its Kane energy 2|p|²/m is 0.16 eV, as a mean over polarisations (0.25 across c and 0.00 along c). That is summed over the 2 transitions within about 0.03 eV of the lowest. The first transition at that point whose mean Kane energy is 1 eV or more lies 2.79 eV higher.", "Direct absorption that is under 1 per μm, but can still matter in a thick piece, begins at the least direct gap of 5.37 eV.", "Some polarisation reaches 1 per μm at 6.02 eV, and at 6.17 eV all of them do, a spread of 0.15 eV. By axis, it is first reached at 6.17 eV across c and 6.02 eV along c.", "Up to 12 eV, the mean ε₂, smoothed by 0.1 eV, has peaks of 2.3 at 9.7 eV and 2.3 at 10.9 eV.", "The remaining notes are on the crystal's structure and ground state.", "The magnetic order is undecided, since the lowest states are too close to rank with confidence.", "The gap depends on the order: in r²SCAN+U and on the same k-points, another state, with a net moment of 5.0 μB per formula unit, has a gap that is 0.22 eV narrower."]}, "run_times": {"this_property": ["HSE06 single point with band energies (18 atoms, 16 k-points, bands at 3 k-points, spin-polarised): 85 s on 16 vCPUs (Intel Xeon).", "r²SCAN+U single point with independent-particle optics (18 atoms, 5×5×5 k-mesh, 164 bands, k·p interpolation between the k-points, spin-polarised): 75 s on 16 vCPUs (Intel Xeon).", "r²SCAN+U single point with independent-particle optics (18 atoms, 5×5×5 k-mesh, 1 k-point for the optics, 50 empty bands, spin-polarised): 75 s on 16 vCPUs (Intel Xeon).", "Together these used 63 vCPU-minutes."]}}